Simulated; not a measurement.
{"material": "amorphous MgO on In₂AsP", "family": "amorphous insulators on silicon, germanium and other cubic channels", "design": {"channel": "In2AsP", "host": "Mg", "guest": null, "share": 0.4, "nitrogen": 0}, "what": "one periodic stack of amorphous MgO and In₂AsP(001), with two interfaces", "formula": "In48Mg95As20O107P20", "method": "A stack is periodic, with two abrupt interfaces on In₂AsP(001), and has no native oxide, interlayer, hydrogen or fixed charge. Both of the channel's faces end in In. The insulator has just enough extra anions to take the electrons of the faces' cut bonds. The channel is an unstrained, ordered cell of eight atoms, and not a random alloy. The insulator was melted and quenched between the faces by the learned potential PET-MAD, with every mass set to 25 u, under restraints that keep the channel whole, its back bonds free of anions, the anions apart and the film unpolarised. Then r²SCAN relaxed it for up to about eight steps at one k-point, with the channel's inner planes held, and lined up the two sides by the potentials at their atoms. The insulator's edges are medians over 6 cells of the glass alone, which PET-MAD quenched and r²SCAN relaxed. They are from PBE0 with 1/ε∞ of exact exchange, in one snapshot of PET-MAD's zero-point and 300 K vibrations. The channel's edges are HSE06's at r²SCAN's lattice, with the valence edge raised as spin–orbit coupling raises r²SCAN's. The code is our DFT code, but for the channel's lattice and spin–orbit shift and the glass's ε∞, which are VASP's.", "check_against_measurements": {"summary": "This method failed its check, against internal photoemission from one group on 12 channels and photoemission from seven groups on silicon. Between channels, a change in the insulator's conduction edge over the channel's valence edge was 0.68 eV off (root mean square), where 0.5 was allowed and predicting no change gives 0.70. A change of insulator was 0.69 eV off for electrons, against 0.64, and 0.87 for holes, against 0.92. Without silica, both were about twice as far off as predicting no change. Against internal photoemission, the conduction edges of insulators other than silica lay 0.5 eV too low on silicon, on average, and 0.5 eV too high on germanium. Barriers for holes were 0.7 eV too high on average, and Al₂O₃'s and HfO₂'s on silicon 0.9 to 2.3 eV too high. Nine of the alloy channels weren't compared, SiGe among them. The channel's gap, which the barrier for electrons subtracts, is unchecked, as are the density, the permittivity and the bonds.", "properties": {}}, "caveats": ["The potential feels no long-range field, and it sets where the ions near the interface end up, and so the interface's dipole. Melting eight pairs again in r²SCAN moved their mean barriers by up to 0.7 eV, and the standard errors leave that out.", "A stack has a gap if r²SCAN gives it over 0.3 eV at its one k-point. The others are averaged in, and the mean is unsound if they are the majority.", "By our own rule, a cell is partly crystallised if its cations' strongest Bragg peak is over half a perfect crystal's. Glassy ones have 0.15 to 0.4 of it, and some lie between.", "The hybrid's gaps of these glasses can miss those of real films by about 2 eV either way. Silica's is 9.9 eV against a measured 8.9 (Afanas'ev and Stesmans, 2000)."], "this_stack": {"electron_barrier_ev": 2.658, "hole_barrier_ev": 2.259, "r2scan_gap_at_one_k_point_ev": 1.469}, "mean_of_all_stacks": {"electron_barrier_ev": 2.542, "hole_barrier_ev": 2.375, "percent_with_a_gap": 100.0}, "partly_crystallised": false, "strongest_bragg_peak_of_the_cations": 0.24, "mean_atom_of_the_channel_faces": {"bonds_to_insulator_anions": 2.188, "bonds_to_insulator_cations": 0.812, "bonds_along_the_face": 0.0, "share_with_under_four_bonds": 0.062}, "largest_force_left_ev_angstrom": 0.755, "quench_ps": 14.1, "structure_from_learned_potential": {"lattice_angstrom": [[12.012, 0.0, 0.0], [0.0, 12.012, 0.0], [0.0, 0.0, 34.089]], "sites_fractional": [["In", 0.9633, 0.0003, 0.4461], ["In", 0.2622, 0.2466, 0.4263], ["In", 0.962, 0.5003, 0.4548], ["In", 0.2601, 0.8094, 0.4507], ["In", 0.5107, 0.0157, 0.4412], ["In", 0.7301, 0.2786, 0.4373], ["In", 0.4742, 0.4839, 0.431], ["In", 0.7711, 0.7622, 0.4367], ["P", 0.1171, 0.3851, 0.3997], ["As", 0.3866, 0.115, 0.3892], ["P", 0.1127, 0.8902, 0.402], ["As", 0.357, 0.6473, 0.4029], ["P", 0.6178, 0.3898, 0.3889], ["As", 0.8658, 0.1411, 0.3992], ["P", 0.6259, 0.8759, 0.3977], ["As", 0.8887, 0.6244, 0.3964], ["In", 0.0076, 0.255, 0.3536], ["In", 0.239, 0.9951, 0.3518], ["In", 0.0128, 0.7568, 0.3528], ["In", 0.2418, 0.5042, 0.3544], ["In", 0.5068, 0.2523, 0.3488], ["In", 0.7456, 0.0028, 0.3533], ["In", 0.5023, 0.7509, 0.3542], ["In", 0.7529, 0.5088, 0.3505], ["P", 0.125, 0.125, 0.3083], ["As", 0.375, 0.375, 0.3083], ["P", 0.125, 0.625, 0.3083], ["As", 0.375, 0.875, 0.3083], ["P", 0.625, 0.125, 0.3083], ["As", 0.875, 0.375, 0.3083], ["P", 0.625, 0.625, 0.3083], ["As", 0.875, 0.875, 0.3083], ["In", 0.004, 0.0, 0.2643], ["In", 0.246, 0.25, 0.2643], ["In", 0.004, 0.5, 0.2643], ["In", 0.246, 0.75, 0.2643], ["In", 0.504, 0.0, 0.2643], ["In", 0.746, 0.25, 0.2643], ["In", 0.504, 0.5, 0.2643], ["In", 0.746, 0.75, 0.2643], ["P", 0.125, 0.375, 0.2202], ["As", 0.375, 0.125, 0.2202], ["P", 0.125, 0.875, 0.2202], ["As", 0.375, 0.625, 0.2202], ["P", 0.625, 0.375, 0.2202], ["As", 0.875, 0.125, 0.2202], ["P", 0.625, 0.875, 0.2202], ["As", 0.875, 0.625, 0.2202], ["In", 0.004, 0.25, 0.1762], ["In", 0.246, 0.0, 0.1762], ["In", 0.004, 0.75, 0.1762], ["In", 0.246, 0.5, 0.1762], ["In", 0.504, 0.25, 0.1762], ["In", 0.746, 0.0, 0.1762], ["In", 0.504, 0.75, 0.1762], ["In", 0.746, 0.5, 0.1762], ["P", 0.125, 0.125, 0.1321], ["As", 0.375, 0.375, 0.1321], ["P", 0.125, 0.625, 0.1321], ["As", 0.375, 0.875, 0.1321], ["P", 0.625, 0.125, 0.1321], ["As", 0.875, 0.375, 0.1321], ["P", 0.625, 0.625, 0.1321], ["As", 0.875, 0.875, 0.1321], ["In", 0.0026, 0.0021, 0.0888], ["In", 0.2478, 0.2515, 0.0873], ["In", 0.0005, 0.5031, 0.0881], ["In", 0.2617, 0.7376, 0.0868], ["In", 0.5025, 0.0034, 0.089], ["In", 0.7442, 0.2496, 0.0861], ["In", 0.5106, 0.4955, 0.0853], ["In", 0.7432, 0.7487, 0.0903], ["P", 0.1244, 0.3837, 0.0421], ["As", 0.3846, 0.131, 0.0426], ["P", 0.1472, 0.8836, 0.0473], ["As", 0.3898, 0.6159, 0.036], ["P", 0.6256, 0.3682, 0.0364], ["As", 0.8538, 0.1041, 0.0427], ["P", 0.5937, 0.8502, 0.0486], ["As", 0.8642, 0.6225, 0.044], ["In", 0.0176, 0.2168, 0.0169], ["In", 0.2434, 0.0187, 0.9995], ["In", 0.0081, 0.7657, 0.015], ["In", 0.2801, 0.4669, 0.9935], ["In", 0.485, 0.2587, 0.9888], ["In", 0.7457, 0.9094, 0.0067], ["In", 0.5415, 0.708, 0.983], ["In", 0.7308, 0.5042, 0.9896], ["O", 0.839, 0.6626, 0.6016], ["Mg", 0.365, 0.4118, 0.6581], ["Mg", 0.3673, 0.1135, 0.7574], ["O", 0.0984, 0.6059, 0.653], ["Mg", 0.7929, 0.3249, 0.7595], ["O", 0.5131, 0.1006, 0.6145], ["Mg", 0.0197, 0.9276, 0.8531], ["O", 0.753, 0.0517, 0.5458], ["O", 0.1501, 0.4389, 0.7466], ["O", 0.8088, 0.4125, 0.4679], ["Mg", 0.6873, 0.5963, 0.8494], ["O", 0.608, 0.2519, 0.5395], ["Mg", 0.4089, 0.7565, 0.6482], ["O", 0.9926, 0.932, 0.6535], ["Mg", 0.9973, 0.6209, 0.6064], ["Mg", 0.8548, 0.7148, 0.9512], ["O", 0.8628, 0.5388, 0.9505], ["Mg", 0.6448, 0.1646, 0.7984], ["O", 0.8841, 0.85, 0.8151], ["Mg", 0.5175, 0.4013, 0.8205], ["Mg", 0.744, 0.313, 0.5583], ["O", 0.7448, 0.6547, 0.7972], ["Mg", 0.7863, 0.906, 0.5232], ["Mg", 0.5026, 0.7479, 0.5705], ["Mg", 0.7894, 0.1089, 0.6236], ["Mg", 0.8367, 0.468, 0.8994], ["O", 0.0955, 0.1295, 0.7001], ["O", 0.0061, 0.5858, 0.7911], ["O", 0.5336, 0.5711, 0.8221], ["Mg", 0.1656, 0.6011, 0.7769], ["O", 0.7004, 0.6834, 0.4858], ["O", 0.7579, 0.4787, 0.5482], ["O", 0.0137, 0.0725, 0.5011], ["O", 0.9755, 0.7887, 0.7189], ["Mg", 0.2667, 0.2007, 0.5332], ["O", 0.7427, 0.4042, 0.7085], ["Mg", 0.7107, 0.5729, 0.6907], ["O", 0.2146, 0.5861, 0.8359], ["Mg", 0.4861, 0.7063, 0.86], ["Mg", 0.7148, 0.7644, 0.6225], ["Mg", 0.088, 0.7902, 0.9152], ["Mg", 0.6806, 0.8323, 0.9116], ["O", 0.2695, 0.1582, 0.8017], ["Mg", 0.9812, 0.7623, 0.7765], ["O", 0.4654, 0.9097, 0.5732], ["Mg", 0.9167, 0.4516, 0.5324], ["Mg", 0.8579, 0.5473, 0.8042], ["Mg", 0.0491, 0.3427, 0.8742], ["Mg", 0.27, 0.3127, 0.8182], ["O", 0.8485, 0.1374, 0.68], ["Mg", 0.5161, 0.0967, 0.6746], ["Mg", 0.6371, 0.113, 0.512], ["Mg", 0.8688, 0.8376, 0.6794], ["Mg", 0.7152, 0.1152, 0.712], ["O", 0.4592, 0.8077, 0.9428], ["O", 0.7627, 0.2817, 0.616], ["O", 0.085, 0.4885, 0.8939], ["O", 0.2257, 0.5721, 0.9485], ["O", 0.843, 0.8931, 0.4682], ["Mg", 0.3277, 0.9286, 0.7083], ["Mg", 0.2308, 0.4056, 0.4845], ["Mg", 0.3878, 0.7853, 0.7675], ["O", 0.006, 0.3068, 0.6505], ["O", 0.9629, 0.0803, 0.8421], ["O", 0.1853, 0.9704, 0.8395], ["Mg", 0.5248, 0.4753, 0.9038], ["Mg", 0.5255, 0.5609, 0.6215], ["O", 0.3276, 0.6165, 0.7545], ["O", 0.4633, 0.5824, 0.5697], ["Mg", 0.349, 0.0252, 0.8238], ["O", 0.9263, 0.6081, 0.5063], ["Mg", 0.9123, 0.952, 0.9353], ["Mg", 0.2168, 0.7637, 0.8413], ["O", 0.7901, 0.1474, 0.7635], ["O", 0.0234, 0.7051, 0.9576], ["Mg", 0.311, 0.4414, 0.7442], ["Mg", 0.3706, 0.4414, 0.5707], ["Mg", 0.5032, 0.2441, 0.5842], ["O", 0.8571, 0.3892, 0.8056], ["Mg", 0.0224, 0.7341, 0.5224], ["O", 0.9893, 0.4615, 0.5867], ["Mg", 0.2236, 0.1995, 0.939], ["Mg", 0.2429, 0.1599, 0.6731], ["O", 0.1459, 0.7734, 0.783], ["O", 0.7633, 0.9372, 0.6196], ["O", 0.4435, 0.3564, 0.8713], ["O", 0.8911, 0.3155, 0.887], ["Mg", 0.1198, 0.4246, 0.6378], ["O", 0.1227, 0.2299, 0.5615], ["O", 0.3721, 0.3602, 0.4552], ["O", 0.0138, 0.0018, 0.7623], ["Mg", 0.7615, 0.3203, 0.8495], ["Mg", 0.9007, 0.1152, 0.5425], ["O", 0.304, 0.0394, 0.9423], ["Mg", 0.7861, 0.51, 0.6027], ["O", 0.3702, 0.415, 0.7956], ["O", 0.2432, 0.8052, 0.9008], ["O", 0.7423, 0.7422, 0.6799], ["O", 0.5382, 0.4833, 0.4887], ["Mg", 0.0482, 0.5905, 0.8493], ["O", 0.1092, 0.6636, 0.5668], ["Mg", 0.0549, 0.943, 0.7094], ["Mg", 0.5994, 0.6421, 0.775], ["Mg", 0.4565, 0.972, 0.9242], ["O", 0.4077, 0.5963, 0.8949], ["O", 0.1044, 0.9249, 0.5771], ["Mg", 0.9358, 0.9205, 0.5966], ["O", 0.5849, 0.62, 0.7205], ["O", 0.8435, 0.0929, 0.9306], ["O", 0.6907, 0.982, 0.8095], ["Mg", 0.4092, 0.9277, 0.5189], ["O", 0.1637, 0.818, 0.5041], ["O", 0.0635, 0.4238, 0.5007], ["O", 0.3753, 0.7551, 0.8237], ["O", 0.2302, 0.3271, 0.6724], ["O", 0.3685, 0.0895, 0.7004], ["O", 0.8998, 0.2774, 0.5389], ["O", 0.1979, 0.2394, 0.4828], ["Mg", 0.5773, 0.9648, 0.7653], ["O", 0.5711, 0.9654, 0.4971], ["O", 0.6791, 0.4504, 0.8771], ["Mg", 0.4958, 0.2109, 0.8849], ["Mg", 0.8029, 0.6913, 0.5434], ["Mg", 0.3352, 0.7064, 0.9301], ["O", 0.5962, 0.1852, 0.4622], ["O", 0.5712, 0.8049, 0.77], ["O", 0.3904, 0.2927, 0.5448], ["O", 0.6701, 0.5069, 0.6402], ["O", 0.0478, 0.7528, 0.8617], ["O", 0.6052, 0.2267, 0.6906], ["Mg", 0.2144, 0.9698, 0.8987], ["Mg", 0.1659, 0.9036, 0.6351], ["Mg", 0.132, 0.0861, 0.5865], ["O", 0.868, 0.5878, 0.8615], ["O", 0.3236, 0.9468, 0.7663], ["Mg", 0.1638, 0.9356, 0.7821], ["Mg", 0.0988, 0.3151, 0.7077], ["Mg", 0.1446, 0.5066, 0.553], ["O", 0.3579, 0.9433, 0.4638], ["Mg", 0.141, 0.9749, 0.5197], ["Mg", 0.8624, 0.3103, 0.6803], ["O", 0.9077, 0.8275, 0.5474], ["Mg", 0.7093, 0.8161, 0.81], ["Mg", 0.2416, 0.6214, 0.6225], ["O", 0.2356, 0.4688, 0.6015], ["O", 0.6433, 0.7533, 0.8632], ["O", 0.1312, 0.1431, 0.9826], ["O", 0.4392, 0.7549, 0.5129], ["O", 0.9523, 0.1049, 0.5986], ["Mg", 0.8827, 0.7482, 0.8605], ["Mg", 0.2532, 0.5266, 0.8899], ["Mg", 0.8601, 0.0162, 0.8014], ["O", 0.4324, 0.051, 0.8722], ["Mg", 0.5907, 0.0201, 0.8538], ["O", 0.2363, 0.0563, 0.6286], ["Mg", 0.1193, 0.1453, 0.8338], ["O", 0.8448, 0.8222, 0.9081], ["O", 0.4992, 0.0878, 0.7903], ["O", 0.0558, 0.9486, 0.9108], ["O", 0.2762, 0.7846, 0.6147], ["O", 0.2843, 0.5104, 0.5214], ["O", 0.6703, 0.8055, 0.5528], ["Mg", 0.0516, 0.2531, 0.5088], ["Mg", 0.5905, 0.7967, 0.5008], ["Mg", 0.9484, 0.1563, 0.8943], ["O", 0.3793, 0.5897, 0.6543], ["Mg", 0.9821, 0.2892, 0.5919], ["O", 0.1217, 0.2021, 0.8937], ["Mg", 0.3673, 0.5792, 0.8119], ["O", 0.5573, 0.1999, 0.9392], ["Mg", 0.634, 0.3455, 0.6486], ["Mg", 0.5783, 0.3557, 0.7278], ["O", 0.4276, 0.7997, 0.7028], ["Mg", 0.6933, 0.1245, 0.9179], ["O", 0.6526, 0.1829, 0.8589], ["Mg", 0.6219, 0.9572, 0.5847], ["O", 0.8991, 0.8761, 0.9865], ["O", 0.1881, 0.8634, 0.691], ["Mg", 0.4969, 0.3174, 0.4999], ["Mg", 0.1051, 0.7201, 0.6945], ["Mg", 0.0532, 0.5529, 0.9443], ["Mg", 0.5983, 0.7936, 0.7078], ["O", 0.5868, 0.5481, 0.9582], ["Mg", 0.9539, 0.1422, 0.7381], ["O", 0.2822, 0.0398, 0.5431], ["O", 0.5542, 0.7326, 0.625], ["Mg", 0.9948, 0.118, 0.6557], ["O", 0.4826, 0.3756, 0.619], ["O", 0.7004, 0.7692, 0.9671], ["O", 0.3315, 0.3211, 0.9648], ["O", 0.6131, 0.9867, 0.7091], ["Mg", 0.4315, 0.599, 0.709], ["Mg", 0.4241, 0.592, 0.515], ["O", 0.4388, 0.4259, 0.7099], ["O", 0.107, 0.3154, 0.8223], ["Mg", 0.6979, 0.5174, 0.4955], ["Mg", 0.2047, 0.7934, 0.5633], ["Mg", 0.3719, 0.0233, 0.5955], ["Mg", 0.0208, 0.3936, 0.7813], ["O", 0.6187, 0.9789, 0.9094], ["O", 0.6268, 0.3245, 0.7833], ["O", 0.9522, 0.3055, 0.7346]]}, "structure_after_r2scan": {"lattice_angstrom": [[12.012, 0.0, 0.0], [0.0, 12.012, 0.0], [0.0, 0.0, 34.089]], "sites_fractional": [["In", 0.9699, 0.9932, 0.447], ["In", 0.2565, 0.2391, 0.4293], ["In", 0.9584, 0.4966, 0.4555], ["In", 0.2855, 0.7914, 0.4598], ["In", 0.5069, 0.0143, 0.4404], ["In", 0.7294, 0.2732, 0.4372], ["In", 0.4728, 0.4748, 0.4307], ["In", 0.7679, 0.7604, 0.4347], ["P", 0.1149, 0.3825, 0.4014], ["As", 0.381, 0.1142, 0.3893], ["P", 0.1218, 0.8787, 0.4058], ["As", 0.3591, 0.6413, 0.4029], ["P", 0.6188, 0.3853, 0.3886], ["As", 0.8687, 0.1366, 0.4004], ["P", 0.6231, 0.8765, 0.3966], ["As", 0.8897, 0.6224, 0.3964], ["In", 0.0059, 0.2534, 0.3543], ["In", 0.2339, 0.9897, 0.3536], ["In", 0.0149, 0.7586, 0.3545], ["In", 0.2396, 0.5017, 0.3553], ["In", 0.504, 0.2496, 0.3493], ["In", 0.7466, 0.0027, 0.3539], ["In", 0.501, 0.7488, 0.3541], ["In", 0.7528, 0.5085, 0.351], ["P", 0.125, 0.125, 0.3083], ["As", 0.375, 0.375, 0.3083], ["P", 0.125, 0.625, 0.3083], ["As", 0.375, 0.875, 0.3083], ["P", 0.625, 0.125, 0.3083], ["As", 0.875, 0.375, 0.3083], ["P", 0.625, 0.625, 0.3083], ["As", 0.875, 0.875, 0.3083], ["In", 0.004, 0.0, 0.2643], ["In", 0.246, 0.25, 0.2643], ["In", 0.004, 0.5, 0.2643], ["In", 0.246, 0.75, 0.2643], ["In", 0.504, 0.0, 0.2643], ["In", 0.746, 0.25, 0.2643], ["In", 0.504, 0.5, 0.2643], ["In", 0.746, 0.75, 0.2643], ["P", 0.125, 0.375, 0.2202], ["As", 0.375, 0.125, 0.2202], ["P", 0.125, 0.875, 0.2202], ["As", 0.375, 0.625, 0.2202], ["P", 0.625, 0.375, 0.2202], ["As", 0.875, 0.125, 0.2202], ["P", 0.625, 0.875, 0.2202], ["As", 0.875, 0.625, 0.2202], ["In", 0.004, 0.25, 0.1762], ["In", 0.246, 0.0, 0.1762], ["In", 0.004, 0.75, 0.1762], ["In", 0.246, 0.5, 0.1762], ["In", 0.504, 0.25, 0.1762], ["In", 0.746, 0.0, 0.1762], ["In", 0.504, 0.75, 0.1762], ["In", 0.746, 0.5, 0.1762], ["P", 0.125, 0.125, 0.1321], ["As", 0.375, 0.375, 0.1321], ["P", 0.125, 0.625, 0.1321], ["As", 0.375, 0.875, 0.1321], ["P", 0.625, 0.125, 0.1321], ["As", 0.875, 0.375, 0.1321], ["P", 0.625, 0.625, 0.1321], ["As", 0.875, 0.875, 0.1321], ["In", 0.0026, 0.0021, 0.0883], ["In", 0.2476, 0.2508, 0.0869], ["In", 0.0027, 0.5009, 0.0882], ["In", 0.2639, 0.7349, 0.0874], ["In", 0.5042, 0.0014, 0.0893], ["In", 0.7459, 0.2471, 0.0862], ["In", 0.5118, 0.494, 0.0852], ["In", 0.7441, 0.7485, 0.0899], ["P", 0.125, 0.3832, 0.0413], ["As", 0.3852, 0.1289, 0.0441], ["P", 0.1495, 0.8822, 0.049], ["As", 0.3919, 0.6164, 0.037], ["P", 0.6285, 0.3661, 0.0373], ["As", 0.8538, 0.1029, 0.0416], ["P", 0.5994, 0.8523, 0.048], ["As", 0.8656, 0.6196, 0.0452], ["In", 0.0138, 0.2198, 0.0148], ["In", 0.245, 0.0152, 0.0012], ["In", 0.0121, 0.7613, 0.0172], ["In", 0.2869, 0.4635, 0.9948], ["In", 0.4888, 0.2526, 0.991], ["In", 0.7479, 0.9144, 0.0038], ["In", 0.5495, 0.7085, 0.9858], ["In", 0.7384, 0.502, 0.9915], ["O", 0.8333, 0.6598, 0.6016], ["Mg", 0.3676, 0.3977, 0.6606], ["Mg", 0.3712, 0.0984, 0.7568], ["O", 0.0863, 0.627, 0.6545], ["Mg", 0.7896, 0.3197, 0.7618], ["O", 0.5053, 0.0961, 0.6155], ["Mg", 0.0277, 0.9208, 0.8577], ["O", 0.7444, 0.039, 0.5455], ["O", 0.1735, 0.3643, 0.7501], ["O", 0.8065, 0.408, 0.4678], ["Mg", 0.699, 0.5853, 0.8498], ["O", 0.5994, 0.2428, 0.5397], ["Mg", 0.4058, 0.7421, 0.6484], ["O", 0.9914, 0.929, 0.6526], ["Mg", 0.9909, 0.6105, 0.6088], ["Mg", 0.8632, 0.7088, 0.9535], ["O", 0.8725, 0.5341, 0.953], ["Mg", 0.6427, 0.1611, 0.8013], ["O", 0.8839, 0.8511, 0.8193], ["Mg", 0.5127, 0.3908, 0.8229], ["Mg", 0.733, 0.3107, 0.5566], ["O", 0.7543, 0.6458, 0.798], ["Mg", 0.7798, 0.8977, 0.5197], ["Mg", 0.5022, 0.7418, 0.571], ["Mg", 0.7821, 0.096, 0.6247], ["Mg", 0.8513, 0.4659, 0.9015], ["O", 0.0915, 0.1159, 0.7008], ["O", 0.0302, 0.5478, 0.7926], ["O", 0.5387, 0.561, 0.8227], ["Mg", 0.1702, 0.625, 0.7837], ["O", 0.6892, 0.6798, 0.4811], ["O", 0.7484, 0.4755, 0.5473], ["O", 0.0133, 0.0657, 0.5036], ["O", 0.9654, 0.8041, 0.7196], ["Mg", 0.2619, 0.2003, 0.5368], ["O", 0.7416, 0.3943, 0.7087], ["Mg", 0.7102, 0.564, 0.691], ["O", 0.2222, 0.5909, 0.84], ["Mg", 0.4953, 0.6955, 0.8597], ["Mg", 0.7118, 0.753, 0.6255], ["Mg", 0.0985, 0.7836, 0.9187], ["Mg", 0.6901, 0.8225, 0.9126], ["O", 0.259, 0.1362, 0.7976], ["Mg", 0.9839, 0.8184, 0.7754], ["O", 0.4636, 0.9024, 0.5716], ["Mg", 0.9086, 0.447, 0.5331], ["Mg", 0.8742, 0.5426, 0.8042], ["Mg", 0.057, 0.3346, 0.8767], ["Mg", 0.2385, 0.2982, 0.7993], ["O", 0.8415, 0.126, 0.6806], ["Mg", 0.5158, 0.0878, 0.6748], ["Mg", 0.6323, 0.1066, 0.5117], ["Mg", 0.8594, 0.8459, 0.6787], ["Mg", 0.7126, 0.1078, 0.7147], ["O", 0.4616, 0.8107, 0.9486], ["O", 0.7638, 0.2712, 0.614], ["O", 0.0945, 0.4798, 0.8966], ["O", 0.236, 0.5684, 0.9498], ["O", 0.8393, 0.8928, 0.4657], ["Mg", 0.3308, 0.912, 0.7094], ["Mg", 0.2272, 0.4021, 0.4849], ["Mg", 0.3991, 0.778, 0.77], ["O", 0.002, 0.2846, 0.6507], ["O", 0.9646, 0.0708, 0.8478], ["O", 0.1946, 0.9675, 0.8442], ["Mg", 0.5402, 0.4769, 0.9074], ["Mg", 0.525, 0.5493, 0.6208], ["O", 0.3214, 0.6062, 0.7567], ["O", 0.4629, 0.5796, 0.5681], ["Mg", 0.3591, 0.0307, 0.8272], ["O", 0.9162, 0.6033, 0.5054], ["Mg", 0.9209, 0.944, 0.9379], ["Mg", 0.2261, 0.7667, 0.8461], ["O", 0.7903, 0.1398, 0.7667], ["O", 0.032, 0.6985, 0.9607], ["Mg", 0.3154, 0.4375, 0.748], ["Mg", 0.3644, 0.4426, 0.5709], ["Mg", 0.4963, 0.2395, 0.5853], ["O", 0.8532, 0.3839, 0.8075], ["Mg", 0.0141, 0.7298, 0.5217], ["O", 0.956, 0.452, 0.5905], ["Mg", 0.2307, 0.1967, 0.9419], ["Mg", 0.2436, 0.138, 0.6733], ["O", 0.1416, 0.7847, 0.787], ["O", 0.7592, 0.9242, 0.6206], ["O", 0.4682, 0.3564, 0.8778], ["O", 0.8988, 0.3096, 0.891], ["Mg", 0.133, 0.356, 0.6244], ["O", 0.1215, 0.236, 0.569], ["O", 0.3683, 0.3542, 0.4558], ["O", 0.0189, 0.9912, 0.7658], ["Mg", 0.7685, 0.3168, 0.8539], ["Mg", 0.8915, 0.1053, 0.542], ["O", 0.3112, 0.0392, 0.9453], ["Mg", 0.7898, 0.5033, 0.6021], ["O", 0.3627, 0.4033, 0.8008], ["O", 0.2529, 0.8028, 0.9042], ["O", 0.7412, 0.7362, 0.6819], ["O", 0.5365, 0.4765, 0.488], ["Mg", 0.0578, 0.5821, 0.852], ["O", 0.0927, 0.6565, 0.5661], ["Mg", 0.058, 0.9485, 0.7093], ["Mg", 0.6087, 0.63, 0.7759], ["Mg", 0.4662, 0.9733, 0.9289], ["O", 0.4197, 0.5944, 0.8976], ["O", 0.1008, 0.9172, 0.577], ["Mg", 0.933, 0.9105, 0.5955], ["O", 0.585, 0.6078, 0.7219], ["O", 0.8507, 0.0861, 0.9365], ["O", 0.6881, 0.9736, 0.8128], ["Mg", 0.4059, 0.9373, 0.5191], ["O", 0.164, 0.8085, 0.5059], ["O", 0.0592, 0.4227, 0.5039], ["O", 0.3811, 0.7466, 0.8252], ["O", 0.2336, 0.3009, 0.6659], ["O", 0.3695, 0.0727, 0.7004], ["O", 0.8903, 0.2689, 0.5387], ["O", 0.1921, 0.2378, 0.4864], ["Mg", 0.5769, 0.9569, 0.7683], ["O", 0.566, 0.9607, 0.4961], ["O", 0.6944, 0.4506, 0.8823], ["Mg", 0.5052, 0.2079, 0.8895], ["Mg", 0.7972, 0.6866, 0.5448], ["Mg", 0.3463, 0.7038, 0.9325], ["O", 0.5952, 0.1804, 0.4618], ["O", 0.5765, 0.7947, 0.7714], ["O", 0.3851, 0.2945, 0.546], ["O", 0.6724, 0.4995, 0.6399], ["O", 0.0561, 0.748, 0.865], ["O", 0.6038, 0.2185, 0.691], ["Mg", 0.2233, 0.966, 0.9028], ["Mg", 0.1623, 0.8925, 0.6352], ["Mg", 0.1229, 0.0804, 0.5878], ["O", 0.8831, 0.5815, 0.8617], ["O", 0.3362, 0.9338, 0.7669], ["Mg", 0.1791, 0.9469, 0.7856], ["Mg", 0.1016, 0.2922, 0.7052], ["Mg", 0.1424, 0.5101, 0.5503], ["O", 0.3529, 0.9486, 0.4643], ["Mg", 0.1419, 0.9667, 0.5205], ["Mg", 0.8646, 0.2997, 0.6839], ["O", 0.8998, 0.8236, 0.5456], ["Mg", 0.7141, 0.807, 0.8119], ["Mg", 0.2294, 0.6093, 0.6282], ["O", 0.2231, 0.4674, 0.5993], ["O", 0.652, 0.7419, 0.8647], ["O", 0.1371, 0.1439, 0.9858], ["O", 0.4226, 0.749, 0.5043], ["O", 0.9418, 0.0954, 0.598], ["Mg", 0.8923, 0.7418, 0.8623], ["Mg", 0.2653, 0.5208, 0.892], ["Mg", 0.8523, 0.0165, 0.8096], ["O", 0.4416, 0.0504, 0.8757], ["Mg", 0.5977, 0.0139, 0.8582], ["O", 0.2321, 0.0431, 0.628], ["Mg", 0.1208, 0.1354, 0.8392], ["O", 0.854, 0.8151, 0.91], ["O", 0.4984, 0.0837, 0.7924], ["O", 0.0655, 0.9423, 0.9153], ["O", 0.2731, 0.7714, 0.6151], ["O", 0.2818, 0.5107, 0.52], ["O", 0.6609, 0.7957, 0.5495], ["Mg", 0.0476, 0.2526, 0.5144], ["Mg", 0.5798, 0.7916, 0.4973], ["Mg", 0.9543, 0.1516, 0.8993], ["O", 0.3756, 0.5761, 0.655], ["Mg", 0.9363, 0.2809, 0.5967], ["O", 0.1258, 0.1947, 0.8977], ["Mg", 0.3695, 0.569, 0.8143], ["O", 0.5604, 0.1781, 0.9439], ["Mg", 0.6389, 0.3379, 0.6492], ["Mg", 0.5771, 0.3478, 0.7285], ["O", 0.4281, 0.7814, 0.7038], ["Mg", 0.7011, 0.1156, 0.9217], ["O", 0.6617, 0.1757, 0.8622], ["Mg", 0.6251, 0.9434, 0.5818], ["O", 0.9045, 0.871, 0.989], ["O", 0.1869, 0.8614, 0.6921], ["Mg", 0.4915, 0.3136, 0.5006], ["Mg", 0.0903, 0.7296, 0.696], ["Mg", 0.0647, 0.5466, 0.947], ["Mg", 0.5993, 0.7847, 0.71], ["O", 0.5926, 0.5474, 0.9622], ["Mg", 0.9547, 0.1337, 0.7432], ["O", 0.2806, 0.0393, 0.5439], ["O", 0.5517, 0.7228, 0.6252], ["Mg", 0.9879, 0.1071, 0.656], ["O", 0.4836, 0.3726, 0.6198], ["O", 0.7083, 0.7647, 0.9683], ["O", 0.3372, 0.3169, 0.967], ["O", 0.6114, 0.9786, 0.7117], ["Mg", 0.4297, 0.5937, 0.71], ["Mg", 0.4238, 0.5848, 0.5132], ["O", 0.4365, 0.4179, 0.7121], ["O", 0.0956, 0.2943, 0.8242], ["Mg", 0.6959, 0.5162, 0.4936], ["Mg", 0.1955, 0.7804, 0.5649], ["Mg", 0.3693, 0.014, 0.5965], ["Mg", 0.0239, 0.3789, 0.7818], ["O", 0.629, 0.9695, 0.9128], ["O", 0.6221, 0.3169, 0.7839], ["O", 0.951, 0.2959, 0.7349]]}, "definitions": "The barrier for holes is the channel's valence edge less the insulator's, and that for electrons is the insulator's conduction edge less the channel's. By our own rule, the glass's valence edge passes over one filled level for every 20 anions, which in oxides usually puts it 0.2 to 0.7 eV under the highest, and with nitrogen can put it further. Its conduction edge passes over up to as many empty levels that are spread over fewer than ten atoms.", "run_times": ["r²SCAN and HSE06 on the channel's crystal in our DFT code (8 atoms): 118 s on 16 vCPUs (AMD EPYC).", "melt, quench and vibrations of the glass with PET-MAD, 6 runs (132 atoms): 2,167 to 2,276 s each on 4 vCPUs (AMD EPYC).", "r²SCAN relaxation of the glass in our DFT code, 6 runs (132 atoms): 111 to 925 s each on 16 vCPUs (AMD EPYC, Intel Xeon).", "levels of the glass in our DFT code, once with HSE06 and twice with dielectric-dependent PBE0, 6 runs (132 atoms): 323 to 548 s each on 16 vCPUs (AMD EPYC).", "melt and quench of the insulator on the channel with PET-MAD, 10 runs (290 atoms): 1,223 to 3,472 s each on 16 vCPUs (AMD EPYC).", "r²SCAN relaxation of the stack in our DFT code, 10 runs (290 atoms): 247 to 987 s each on 16 vCPUs (AMD EPYC, Intel Xeon)."]}